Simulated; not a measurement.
{"formula": "CaCuMnTe3", "space_group": "P2_1/m", "property": "lattice thermal conductivity", "of": {"temperature_K": 300}, "method": {"name": "the phonons' Boltzmann equation with three-phonon, four-phonon and isotope scattering but none by electrons or spins, and wave-like tunnelling between branches, on forces from r²SCAN+rVV10", "program": "The DFT code, phono3py 4.13 and FourPhonon 1.3, with our own scripts for the force constants", "known_error": "In our test on six metals, against the lattice's part in published calculations that have the electrons' scattering, three came within 15% and three were about 2 to 4 times too high, and four carbides and nitrides that we checked for their high values were 4 to 9 times too high."}, "notes": ["The crystal is taken as perfectly ordered, and any mixing of its elements on one kind of site, as in a solid solution, would usually lower the conductivity, and greatly if their masses differ widely.", "The conductivity is a mean over directions, for the perfect lattice as it is at 0 K, whether or not that survives to this temperature.", "The force constants were fitted to the forces in 118 randomly displaced supercells, without the long-range forces of Born charges, which need a gap.", "The forces are those of the ferromagnetic state that was calculated, at 0 K. Heat that the spins carry is left out, and so is their scattering of phonons. That scattering would lower the lattice's part, above all where the spins are disordered.", "The strongest bonds set the cubic forces' share, which says little of a loosely held atom.", "The carriers' medians are weighted by the heat that each mode carries, and that of the free path needn't be the product of the other two. These medians follow whichever modes still carry the heat, so more scattering can raise them.", "The carriers' speed along a direction is only its part that way, and the figures that name no direction are of the mean.", "Branches are counted from the lowest at each wavevector.", "The phonons' mesh has 675 wavevectors, and a listed mode's share of the heat is that of all its equivalent wavevectors together. The modes nearest Γ also stand for the longer waves that the mesh misses, so their shares, and those of the lowest frequencies, depend on the mesh.", "Tunnelling between branches is in the conductivity, and is left out of the shares of the heat and of the medians.", "An element's sites are numbered in the order in which the structure lists them.", "The heat capacity and the diffusivity too are the vibrations' alone.", "The supercells' electrons are smeared by 0.2 eV, which weakens any anomaly that comes from the Fermi surface.", "Wavevectors q are in the reciprocal axes of the conventional cell.", "The values leave out spin–orbit coupling.", "The remaining notes are on the crystal's structure and ground state.", "r²SCAN+rVV10 can give a metal moments that are too large, or that the real one lacks, and can choose the wrong order."], "caution": "Some of these results are doubtful; see the notes after them.", "structure": {"cell": {"a": 7.545, "b": 4.068, "c": 10.189, "beta": 102.44}, "sites": [["Ca", "2e", 0.2412, 0.25, 0.3101], ["Cu", "2e", 0.0642, 0.25, 0.5819], ["Mn", "2e", 0.6776, 0.25, 0.1561], ["Te", "2e", 0.0699, 0.25, 0.8414], ["Te", "2e", 0.5837, 0.25, 0.8638], ["Te", "2e", 0.7242, 0.25, 0.4467]], "relaxed_in": "r²SCAN+rVV10", "starting_structure": "a calculated one from the Open Quantum Materials Database"}, "values": {"conductivity_W_per_m_K": 1.0, "conductivity_by_axis_W_per_m_K": {"a": 0.7, "b": 1.6, "c": 0.76}, "principal_conductivities_W_per_m_K": [0.69, 0.79, 1.6], "isotopically_pure_conductivity_W_per_m_K": 1.0, "conductivity_in_100_nm_grains_W_per_m_K": 0.85, "conductivity_by_axis_within_one_100_nm_grain_W_per_m_K": {"a": 0.58, "b": 1.3, "c": 0.62}, "frequency_below_which_heat_is_carried_in_100_nm_grains_cm-1": {"50%": 36, "90%": 86}, "percent_of_heat_by_the_lowest_three_branches_in_100_nm_grains": 65, "lattice_thermal_diffusivity_mm2_per_s": 0.66, "isochoric_heat_capacity_MJ_per_m3_K": 1.58, "heat_carriers": {"median_free_path_nm": 13, "median_speed_km_per_s": 1.6, "median_lifetime_ps": 7.9, "percent_of_heat_capacity_that_carries_half_the_heat": 1.1}, "heat_carriers_along_the_best_direction": {"median_speed_km_per_s": 1.5, "median_lifetime_ps": 6.8, "percent_of_heat_capacity_that_carries_half_the_heat": 0.81}, "heat_carriers_along_the_worst_direction": {"median_speed_km_per_s": 1.2, "median_lifetime_ps": 9.6, "percent_of_heat_capacity_that_carries_half_the_heat": 0.38}, "frequency_below_which_heat_is_carried_cm-1": {"50%": 31, "90%": 78}, "percent_of_heat_by_frequency_cm-1": {"0 to 10": 3, "10 to 20": 22, "20 to 30": 22, "30 to 40": 17, "40 to 50": 12, "50 to 60": 8, "60 to 70": 4, "70 to 80": 3, "80 to 90": 3, "90 to 100": 2, "over 100": 5}, "percent_of_heat_by_branch": {"1": 23, "2": 24, "3": 24, "4": 6, "5": 4, "6": 3, "7 to 36": 16}, "modes_that_carry_the_most_heat": [{"branch": 3, "at": "q = (0, 1/15, 0)", "equivalent_wavevectors": 2, "frequency_cm-1": 20, "speed_km_per_s": 3.5, "lifetime_ps": 54, "percent_of_heat": 5.4}, {"branch": 3, "at": "q = (0, 1/15, 1/5)", "equivalent_wavevectors": 4, "frequency_cm-1": 29, "speed_km_per_s": 3.2, "lifetime_ps": 19, "percent_of_heat": 3.0}, {"branch": 1, "at": "q = (1/9, 0, 0)", "equivalent_wavevectors": 2, "frequency_cm-1": 8, "speed_km_per_s": 1.7, "lifetime_ps": 98, "percent_of_heat": 1.9}, {"branch": 3, "at": "q = (1/9, 1/15, 0)", "equivalent_wavevectors": 4, "frequency_cm-1": 25, "speed_km_per_s": 3.2, "lifetime_ps": 13, "percent_of_heat": 1.7}, {"branch": 3, "at": "q = (0, 0, 1/5)", "equivalent_wavevectors": 2, "frequency_cm-1": 20, "speed_km_per_s": 2.9, "lifetime_ps": 20, "percent_of_heat": 1.6}, {"branch": 2, "at": "q = (1/9, 1/15, 0)", "equivalent_wavevectors": 4, "frequency_cm-1": 14, "speed_km_per_s": 1.9, "lifetime_ps": 30, "percent_of_heat": 1.5}, {"branch": 2, "at": "q = (0, 0, 1/5)", "equivalent_wavevectors": 2, "frequency_cm-1": 13, "speed_km_per_s": 2.0, "lifetime_ps": 34, "percent_of_heat": 1.3}, {"branch": 3, "at": "q = (1/9, 0, −1/5)", "equivalent_wavevectors": 2, "frequency_cm-1": 22, "speed_km_per_s": 2.8, "lifetime_ps": 19, "percent_of_heat": 1.3}], "heat_capacity_weighted_anharmonic_linewidth_percent_of_frequency": 4.5, "cubic_forces_at_classical_thermal_displacements_percent_of_harmonic": 26, "four_phonon_percent_of_heat_carrying_phonons_scattering": 13, "tunnelling_percent_of_conductivity": 13}, "ground_state": {"method": "r²SCAN+rVV10", "program": "dft", "energy_above_hull_meV_per_atom": 82, "magnetic_order": "ferromagnetic", "kind_of_order_is_decided_in_this_method": false}, "notes_on_the_results": {"notes": ["The direction of the lowest principal value lies 21° from a.", "In r²SCAN+rVV10 the crystal has no gap, or one of under 0.1 eV. Heat that electrons carry, which is most of a good metal's, is left out, and so is their scattering of phonons. In our test, InAs, InSb and black phosphorus, whose calculated gaps are under 0.1 eV, came within 13% of their measured conductivities. Cu, TiC and θ-TaN came within 15% of the lattice's part in published calculations that have that scattering, but W was 4 times as high. Al was about 2 to 3.5 times as high as published even without it. TiN, HfN, TaC and NbC, which were checked for their high values, were 4 to 9 times as high as published lattice parts.", "The conductivity would be 14% higher without four-phonon scattering, and 2% lower in the relaxation-time approximation.", "Our own correction for the longest sound waves, which phono3py's mesh samples poorly, gives 11% of the conductivity.", "The grains' walls are taken to scatter every phonon. The conductivity in grains includes 0.14 W/(m K) of tunnelling, which was calculated again with the walls' scattering added to the modes' widths. The values by axis within one grain include tunnelling.", "Tunnelling isn't calculated again for the mean values without four-phonon scattering and with one isotope of each element, but is held at 0.13 W/(m K).", "By the fitted force constants, the lowest optical mode at Γ is 39 cm⁻¹, moving the atoms mostly along a, with 70% of its kinetic energy on Te (43% on Te3 and 16% on Te2) and 19% on Cu; and the lowest mode of the waves that double the cell, at q = (1/2, 0, 1/2), is 18 cm⁻¹, with 67% of its kinetic energy on Te (24% on Te3 and 23% on Te1), 12% on Mn and 10% on Cu. Under 40 cm⁻¹ the fit can be off by tens of cm⁻¹, and can hide a weak instability. A mode can be low because its atoms are heavy, so these shares needn't show which atom is held most loosely.", "At 300 K its phonons are strongly damped. Heat then also shifts their frequencies, which is left out, and can change the value by a third or more.", "A separate calculation of its harmonic spectrum, by frozen waves, found no imaginary mode at its own wavevectors.", "The remaining notes are on the crystal's structure and ground state.", "The magnetic order is undecided, since the lowest states are too close to rank with confidence."]}, "run_times": {"this_property": ["Drawing of randomly displaced supercells: 1 s on 4 vCPUs (AMD EPYC).", "r²SCAN+rVV10 single point, 122 runs (spin-polarised): from 33 s (36 atoms, 3×3×3 k-mesh) to 5.5 min (60 atoms, 40 k-points) on 16 vCPUs, summing to 4.2 h.", "phono3py and FourPhonon, phonon Boltzmann transport with three-phonon scattering and randomly sampled four-phonon processes, after a fit of force constants to given forces (12 atoms, 675 three-phonon q-points): 5.0 min on 16 vCPUs (AMD EPYC).", "Together these used 68 vCPU-hours."]}}